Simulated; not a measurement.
{"formula": "K4Tm3ScSe8", "space_group": "R-3m", "property": "band gap", "method": {"name": "HSE06, without phonons or spin–orbit coupling", "program": "our DFT code", "known_error": "In our tests on six semiconductors with 4f electrons in the core, HSE06's gap was narrower than the measured one, mostly an edge of absorption, by 0.35 eV on average and by up to 0.6."}, "notes": ["Whether the gap is direct is left open, since the calculated cell is nearly 4 copies of a smaller one, whose bands it folds together.", "Real 4f levels can lie within the gap, and absorb light below it.", "The remaining notes are on the crystal's structure and ground state.", "Tm is calculated as trivalent, with its 4f electrons held in the core, so their moment and levels are left out. Its PAW file is pslibrary's, regenerated with an added f projector that was set by agreement with VASP.", "Tm's empty 4f level may really lie below the conduction band, and narrow the gap."], "values": {"band_gap_eV": 2.59, "gap_type": null, "least_direct_gap_eV": null}, "structure": {"cell": {"a": 8.159, "c": 22.611}, "sites": [["K", "3a", 0, 0, 0], ["K", "9e", 0.5, 0, 0], ["Tm", "9d", 0.5, 0, 0.5], ["Sc", "3b", 0, 0, 0.5], ["Se", "6c", 0, 0, 0.2353], ["Se", "18h", 0.1631, 0.8369, 0.5673]], "relaxed_in": "r²SCAN+rVV10", "starting_structure": "a calculated one from the Alexandria database"}, "ground_state": {"method": "r²SCAN+rVV10", "program": "our DFT code", "energy_above_hull_meV_per_atom": 4, "band_gap_eV": 2.05, "magnetic_order_without_4f_moments": "none"}, "run_times": {"this_property": ["Our DFT code, HSE06 single point with band energies (16 atoms, 25 k-points, bands at 3 k-points): 2.7 min on 16 vCPUs (Intel Xeon)."]}}